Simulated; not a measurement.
{"formula": "Tm3Au3Sb4", "space_group": "I-43d", "property": "dielectric response", "method": {"name": "r²SCAN perturbation theory, at 0 K", "program": "our DFT code", "known_error": "In our tests against measurements, in r²SCAN, electronic permittivities over 5, in transition metals' compounds, were typically 16% too high (12 crystals), and static ones from 20 to 40 were 16% off (20, mostly measured at room temperature), but no tested crystal had 4f in the core without being an oxide."}, "notes": ["In our tests on crystals that have gaps under 1.5 eV and no Pb or Bi, the electronic permittivity was up to 40% off.", "The indices and the reflectance, at normal incidence, hold well below the gap and above the vibrations, and the polarisability is by Clausius and Mossotti's relation.", "Tensors have x along a and y in the plane of a and b, and a Born tensor is that of the atom at its site's listed position, with a row for each direction of the field.", "The listed frequencies are harmonic, at Γ and transverse, with each degenerate set given once. Stability away from Γ wasn't calculated.", "The static permittivity is for a cell that keeps its shape, so it leaves out any part from a piezoelectric strain.", "The values leave out spin–orbit coupling.", "The remaining notes are on the crystal's structure and ground state.", "Tm is calculated as trivalent, with its 4f electrons held in the core, so their moment and levels are left out. Its PAW file is pslibrary's, regenerated with an added f projector that was set by agreement with VASP.", "Tm's empty 4f level may really lie below the conduction band, and narrow the gap.", "The ground state's values with spin–orbit coupling are our DFT code's without it, plus the changes that VASP finds in r²SCAN, since our DFT code can't add it with our PAW files that hold 4f electrons in the core."], "caution": "Some of these results are doubtful; see the notes after them.", "structure": {"cell": {"a": 9.811}, "sites": [["Tm", "12a", 0.375, 0, 0.25], ["Au", "12b", 0.875, 0, 0.25], ["Sb", "16c", 0.0885, 0.0885, 0.0885]], "relaxed_in": "r²SCAN", "starting_structure": "a calculated one from the Materials Project"}, "values": {"static_permittivity": 31.8, "electronic_permittivity": 23.0, "ionic_permittivity": 8.74, "refractive_index": 4.8, "principal_refractive_indices": [4.799, 4.799, 4.799], "birefringence": 0.0, "reflectance_below_the_gap": 0.429, "electronic_polarisability_Å3_per_formula_unit": 49.6, "static_permittivity_tensor": [[31.8, 0, 0], [0, 31.8, 0], [0, 0, 31.8]], "electronic_permittivity_tensor": [[23.0, 0, 0], [0, 23.0, 0], [0, 0, 23.0]], "born_charges_e": [{"site": "Tm", "mean": 3.43, "tensor": [[4.56, 0, 0], [0, 2.86, 0.19], [0, -0.19, 2.86]]}, {"site": "Au", "mean": -1.09, "tensor": [[-0.99, 0, 0], [0, -1.14, -0.24], [0, 0.24, -1.14]]}, {"site": "Sb", "mean": -1.75, "tensor": [[-1.75, -0.55, 0], [0, -1.75, -0.55], [-0.55, 0, -1.75]]}], "infrared_active_frequencies_cm-1": [49, 57, 87, 96, 104, 119, 146, 170], "permittivity_that_each_adds": [2.01, 0.66, 0.02, 2.65, 2.52, 0.76, 0.0, 0.11], "other_optical_frequencies_cm-1": [50, 61, 66, 67, 73, 87, 95, 98, 108, 117, 139, 145, 151, 155, 180], "highest_polar_longitudinal_frequency_cm-1": 171}, "ground_state": {"method": "r²SCAN", "program": "our DFT code", "energy_above_hull_meV_per_atom": 0, "magnetic_order_without_4f_moments": "none"}, "notes_on_the_results": {"notes": ["The k-mesh may be coarse for the vibrations. It wasn't refined further, since a small error in their forces would change the static permittivity by under 4%.", "The least direct gap is only 0.94 eV in r²SCAN, whose gaps are usually too narrow, so the electronic permittivity and the figures that grow with it may be too large. In our tests r²SCAN's ε∞ was 7% above measurement in GaAs, but 29% in Cu₂O, whose band edge has d states.", "Of the 8.74 that the ions add to the mean permittivity, 2.65 comes from the vibration at 96 cm⁻¹ (kinetic energy 62% Tm, 19% Sb and 19% Au), 2.52 from that at 104 cm⁻¹ (68% Tm, 18% Au and 14% Sb) and 2.01 from that at 49 cm⁻¹ (53% Au, 36% Tm and 11% Sb). The polar vibrations' mean frequency, weighted by what each adds and taken over inverse squares, is 74 cm⁻¹.", "The lowest optical vibration's kinetic energy is 53% Au, 36% Tm and 11% Sb, and the highest one's 62% Sb and 38% Au.", "The remaining notes are on the crystal's structure and ground state.", "Without spin–orbit coupling, a narrow gap in r²SCAN of a compound of Sb, Te, Hg or Tl can be too wide as well as too narrow."]}, "run_times": {"this_property": ["Our DFT code, r²SCAN DFPT Γ-point phonons, permittivity and Born charges with their ground state (20 atoms, 4×4×4 k-mesh, 8×8×8 k-mesh for the field's response in a reduced basis): 16 min on 16 vCPUs (Intel Xeon)."]}}